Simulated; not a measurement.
{"material": "amorphous Zn₈₀W₂₀ oxide", "nominal_atomic_percent": {"O": 58.33, "W": 8.33, "Zn": 33.33}, "how_its_cells_were_made": "The learned potential PET-MAD-S 1.6 cooled 6 melts of about 96 atoms (starting temperature 3600 to 4200 K) at 80 to 91 K/ps, with its pressure corrected to DFT's, to 45% of their starting temperature, and then to 300 K in a few ps. VASP, in r²SCAN+rVV10 without spin, then relaxed each glass's atoms and volume at 0 K. Springs kept the hot anions from pairing. So fast a quench leaves more disorder than a real glass has, and the composition may really crystallise or unmix.", "cell": "Number 5 of 6. One cell's values scatter about the glass's.", "atoms_in_the_cell": {"O": 56, "W": 8, "Zn": 32}, "structure": {"method": "A learned potential's quench, last relaxed in r²SCAN+rVV10 by our DFT code.", "cubic_cell_side_angstrom": 10.818, "positions_angstrom": {"O": [[0.58, 7.44, 2.75], [10.67, 8.87, 5.06], [1.17, 9.9, 7.57], [4.82, 0.9, 1.09], [6.11, 5.0, 4.62], [1.44, 1.51, 5.58], [1.93, 1.03, 0.56], [6.47, 9.44, 8.29], [7.11, 10.76, 10.65], [6.18, 9.62, 2.54], [5.44, 3.7, 2.24], [7.88, 1.52, 2.02], [10.02, 6.49, 0.56], [0.45, 6.95, 7.89], [2.8, 6.66, 0.54], [8.83, 2.58, 4.77], [1.19, 1.71, 8.76], [9.69, 0.07, 0.32], [9.46, 9.8, 8.51], [2.76, 3.91, 4.35], [2.65, 6.79, 5.89], [0.61, 8.85, 10.46], [6.14, 1.47, 4.34], [7.21, 1.39, 7.0], [4.49, 7.57, 3.56], [5.47, 6.77, 10.28], [1.8, 4.12, 7.32], [8.3, 7.76, 3.32], [3.79, 9.23, 9.65], [6.47, 8.25, 5.09], [6.37, 6.69, 2.0], [2.9, 5.97, 8.56], [7.86, 6.66, 8.96], [2.34, 9.25, 1.95], [8.84, 7.68, 6.68], [6.52, 3.94, 8.1], [7.92, 8.26, 0.39], [9.6, 2.82, 0.69], [4.53, 0.92, 8.93], [0.49, 2.68, 2.96], [9.74, 4.48, 8.76], [0.15, 5.42, 5.69], [8.06, 4.97, 6.38], [6.9, 2.54, 10.39], [3.89, 3.43, 9.91], [8.35, 10.54, 4.99], [7.71, 5.08, 0.45], [4.67, 3.89, 6.46], [8.91, 1.59, 9.15], [0.11, 10.47, 2.79], [5.66, 6.53, 7.07], [3.05, 1.34, 3.3], [2.33, 9.47, 4.49], [1.04, 4.1, 10.63], [8.86, 4.81, 3.1], [4.01, 9.88, 6.25]], "W": [[6.38, 8.03, 3.28], [1.48, 5.89, 6.85], [6.19, 4.95, 6.47], [8.29, 1.26, 0.19], [7.21, 6.71, 10.62], [1.88, 2.37, 4.08], [7.64, 1.3, 5.27], [0.86, 9.06, 3.57]], "Zn": [[6.11, 0.79, 2.51], [2.73, 4.94, 10.49], [0.56, 3.46, 8.74], [5.67, 2.37, 8.71], [5.19, 2.87, 0.57], [9.25, 2.9, 2.68], [8.18, 3.42, 8.89], [9.27, 6.04, 7.69], [10.47, 8.72, 7.18], [8.7, 8.58, 5.0], [3.23, 0.11, 1.78], [3.42, 7.63, 2.02], [3.8, 7.32, 9.58], [0.72, 10.36, 0.87], [2.86, 1.63, 9.69], [4.59, 4.05, 3.87], [1.95, 9.33, 9.19], [3.86, 8.29, 5.26], [9.51, 6.58, 2.38], [4.73, 10.04, 7.9], [7.02, 7.98, 7.26], [0.96, 7.17, 0.61], [0.74, 2.49, 0.82], [2.27, 10.63, 6.19], [5.2, 10.48, 10.41], [6.98, 4.82, 2.42], [9.3, 4.69, 4.96], [9.87, 4.69, 10.8], [10.68, 0.45, 8.62], [3.67, 4.22, 8.06], [9.45, 8.95, 10.29], [7.8, 10.76, 8.36]]}}, "density": {"method": "The volume that VASP's r²SCAN+rVV10 gave after the learned potential's quench.", "known_error": "It was 4% from the measured density (root mean square) in 45 oxide glasses and dense films.", "g_per_cm3": 5.85}, "thermal_conductivity": {"method": "Calculated by the harmonic theory of Allen and Feldman, in r²SCAN+rVV10 without spin, by our plane-wave PAW DFT code. That relaxed the cell's atoms again at its volume, to 0.003 eV/Å, and found its force constants by perturbation theory, at 500 eV and Γ. They were interpolated to 4×4×4 wavevectors, with the long-ranged forces of the Born charges. A mode's diffusivity sums its couplings to the others by the heat flux, and we gave that sum's delta function a Gaussian's standard deviation of 0.96 meV, which is four spacings of the lower half of the modes. The modes have Bose–Einstein statistics, and the structure is frozen at every temperature. Anharmonicity, the long free paths of sound waves, any electrons' heat and a film's interfaces are left out.", "known_error": "It usually reads low, and it failed its check on films. For about 55 bulk oxide glasses at room temperature, it gave a median 0.8 of the measured value, and 0.65 to 1.1 for eight in ten. About a quarter of those were measured as diffusivities, which we multiplied by our own heat capacities. For 19 oxide and nitride films the median was 0.8 too, but that range was 0.5 to 1.6, and it predicted the changes between one laboratory's films no better than assuming none. In–Zn and In–Ga–Zn oxides read 0.45 to 0.75, and no oxide of Hf or Zr could be checked. Other temperatures are nearly unchecked, and the cold values can be much lower still, as Si₃N₄'s was at 100 K.", "cautions": ["Some of these results are doubtful; see the notes after them."], "at_300_k_w_per_m_k": 0.607, "along_x_y_and_z_at_300_k_w_per_m_k": [0.642, 0.59, 0.59], "by_temperature_w_per_m_k": {"100 K": 0.385, "150 K": 0.48, "200 K": 0.539, "250 K": 0.579, "300 K": 0.607, "400 K": 0.642, "500 K": 0.661, "600 K": 0.672}, "notes_on_the_results": {"cautions": ["In this cell, some interpolated modes away from Γ are imaginary, and are left out."]}}, "dielectric_response": {"method": "Perturbation theory in r²SCAN+rVV10 by our DFT code, on a shifted 2×2×2 mesh, with the ions' part from the harmonic modes at Γ. One soft mode can dominate that part in a cell.", "known_error": "These weren't themselves checked against measurements. In 356 oxide cells both constants were a median 2% above those of a method in VASP, whose static constant erred by about 25% against measured oxides. That one was 1.6 to 1.8 times too high for five of nine films with much La or Zr, and only 0.4 to 0.6 of the four highest measured constants, those of Nb₂O₅, SrTa₂O₆, LaLuO₃ and a bismuth borate.", "electronic_dielectric_constant": 3.89, "static_dielectric_constant": 16.0, "mean_born_charges_e": {"O": -1.95, "W": 4.97, "Zn": 2.18}}, "run_times": ["r²SCAN+rVV10 relaxation, perturbation theory with a field and Allen–Feldman sums in our DFT code (96 atoms): 472 s on 16 vCPUs (AMD EPYC)."]}